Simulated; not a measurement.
{"formula": "Sn3N4", "space_group": "Fd-3m", "property": "relaxed structure and ground state", "method": {"name": "vdW-DF3-opt2", "program": "VASP 6.6.1", "in_general": "The crystal is relaxed with density functional theory in VASP, a plane-wave PAW code, using vdW-DF3-opt2, a nonlocal van der Waals functional, with spin. DFT starts from a learned potential's guess (PET-MAD or PET-OMat) where that lies near the starting structure, and from the starting structure too where the guess goes far. A few collinear magnetic orders are tried wherever a moment survives, and the relaxation keeps the starting symmetry unless such an order lowers it. All this is at 0 K, for perfectly ordered crystals, without zero-point energy, spin–orbit coupling or a Hubbard U. VASP gives the energies, forces and stresses, and our own optimiser moves the atoms and the cell, with the stress corrected for the finite cutoff."}, "values": {"volume_Å3_per_atom": 13.39, "density_g_per_cm3": 7.3, "formation_energy_eV_per_atom": 0.065, "band_gap_eV": 0.35, "least_direct_gap_eV": 0.35, "magnetic_order": "none"}, "structure": {"origin_choice": 2, "cell": {"a": 9.085}, "sites": [["Sn", "8a", 0.125, 0.125, 0.125], ["Sn", "16d", 0.5, 0.5, 0.5], ["N", "32e", 0.2591, 0.2591, 0.2591]], "relaxed_in": "vdW-DF3-opt2", "starting_structure": "a calculated one from the Materials Project", "before_relaxation": {"space_group": "Fd-3m", "origin_choice": 2, "cell": {"a": 9.048}, "sites": [["Sn", "8a", 0.125, 0.125, 0.125], ["Sn", "16d", 0.5, 0.5, 0.5], ["N", "32e", 0.259, 0.259, 0.259]]}}, "notes_on_the_results": {"notes": ["Relaxed Sn₃N₄: space group Fd-3m, 14 atoms in the primitive cell, 13.39 Å³ per atom, 7.30 g/cm³", "Neighbours: Sn1 has 4 N at 2.11 Å [SnN₄ tetrahedron]. Sn2 has 6 N at 2.19 Å [SnN₆ octahedron, angles 86 to 94°]. N has 4 Sn (1 at 2.11 and 3 at 2.19 Å). The shortest Sn–Sn distance is 3.21 Å.", "Formation energy: 0.065 eV per atom, from white Sn (space group I4_1/amd; vdW-DF3-opt2 puts this form 13 meV per atom lower than grey Sn) and N₂ molecules.", "Magnetism: no moments survive from a start with parallel spins.", "Band gap (vdW-DF3-opt2): 0.35 eV, direct, at Γ."]}, "run_times": {"this_calculation": ["VASP, vdW-DF3-opt2 single point, 2 runs (14 atoms): 56 s (3×3×3 k-mesh, spin-polarised, light settings) and 58 s (5×5×5 k-mesh) on 16 vCPUs.", "The learned potential PET-OMat, finite-difference Hessian to precondition DFT's relaxation (14 atoms): 8 s on 4 vCPUs (Intel Xeon).", "VASP, vdW-DF3-opt2 relaxation (14 atoms, 4×4×4 k-mesh, 3 steps): 2.0 min on 16 vCPUs (AMD EPYC).", "VASP, vdW-DF3-opt2 single point with band energies (14 atoms, 5×5×5 k-mesh, bands at 49 k-points): 2.6 min on 16 vCPUs (AMD EPYC).", "Together these used 1.7 vCPU-hours."]}}